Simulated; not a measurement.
{"film": "amorphous In–Zn oxide (In:Zn = 1:3)", "defect": "an oxygen vacancy", "method": "Plane-wave PAW DFT in VASP 6.6.1, with the potentials In_d, Ga_d_GW, Zn, O and H, at 450 eV, in a periodic amorphous cell of about 72 metal atoms, made self-consistent at the one k-point (¼, ¼, ¼). Each run begins with a rough one in PBEsol, which in a charged cell gives a BRMIX warning, as it starts from neutral atoms. Every run is a single point at a structure that r²SCAN relaxed in our DFT code, in a cell that a learned potential had quenched. A defect's structure is a minimum from a search about one site. It needn't be the lowest there, nor its charge the stable one. The cell has one defect for about 100 O, and a uniform background cancels any charge. Its O are matched to the perfect film's by the least movement, which also names any vacant site, and a distance from the defect is from the nearest of that site and its H. The O K edge is the absorption of X-rays by one O's 1s electron, in the dipole approximation, as the mean of three polarisations. The cell is made self-consistent, without spin, with a whole 1s electron or half of one taken from that O and from the cell, in the meta-GGA r²SCAN or LAK. With that density held, the empty levels are found at four special k-points. A line's energy is its level, plus the cost in total energy of the whole hole in the same functional, plus one constant for each method, which puts crystalline ZnO's highest peak at 537.6 eV, the median of seven published spectra, which span 1.1 eV. Lines are Gaussians, 1 eV wide at half height, and there are no vibrations or excitations of a second electron. Everything is for 528 to 548 eV. The edge is where the cross-section first reaches 0.25 Mb, the mean energy is weighted by it, and a peak is a maximum that stands out by 3% of the highest. An initial-state shift is the depth of r²SCAN's 1s level with no hole, less the mean in the perfect cell. For that, the levels of the half of the atoms that lie furthest from the defect are aligned with the perfect cell's. The O is the hydroxyl's, or at a vacancy the one within 4 Å whose level the vacancy changes most, up or down. It's compared with the O at the same site of the perfect film. A film's spectrum would be the mean over all its O. In, Ga and Zn count as bonded to O within 2.65, 2.35 and 2.5 Å, and to H within 2.45, 2.2 and 2.25, and H to O within 1.3.", "film's_making": "The film is modelled by 7 cubic, periodic and stoichiometric cells of 153 atoms, with no surface and no hydrogen of their own. A learned potential cooled each from a melt, at 30 K/ps from 1,900 to 700 K, at no pressure. Most compositions were cooled more slowly, but those like this one then tend to crystallise. 3 more of this film's cells were dropped for beginning to crystallise. r²SCAN relaxed the cells to zero pressure, though a cube keeps a shear stress of about 1 GPa, and aged them: it put a vacancy (neutral, and +2) or a proton at each O, or a hydride beside each metal atom, relaxed, undid that and relaxed again, and kept any form that was over 0.04 eV lower with no O–O or metal–metal bond. A wider search can still find lower ones. A sputtered or ALD film isn't made so, and its structure may differ.", "known_errors": "At three sites in r²SCAN with a whole hole, a 3×3×3 mesh in place of the four k-points changed the cross-section by 1% on average, and moved the edge and peaks by at most 0.1 eV, though a faint peak can come or go. No larger cell was tried, and no second code has repeated a spectrum.", "lab_check": "Six measured peaks of crystalline β-Ga₂O₃, In₂O₃ and Mg(OH)₂ were compared with our nearest ones. On the scale that we had fixed beforehand, from the highest peaks of ZnO and MgO, r²SCAN's with a whole hole were 1.0 eV off on average, or 30% of the peaks' spacing, which misses our bar of 15%. That matched different peaks of MgO, so after seeing the spectra we set the scale here on ZnO alone. On it the miss is 0.5 eV (15%) with a whole hole in either functional, which is no fresh test. Half a hole does as well on the oxides, but gives no separate first peak in the hydroxide. The heights weren't checked, and we found no measured spectrum of a film like these or of a defect.", "series": "O K edges: oxygen vacancies in amorphous In–Zn oxide (In:Zn = 1:3)", "cell": {"name": "cell 2, site 122", "atoms_with_no_defect": "In18 Zn54 O81", "side_Å": 12.27, "film's_density_g/cm³": 6.03}, "charge": "0", "metals_about_the_vacant_site_in_the_perfect_film": "In2Zn2", "atoms_within_4_Å_of_the_defect_or_described_below,_by_their_numbers_in_this_cell,_xyz_in_Å": "the vacant site: 0.00 0.00 0.00; In 17: 0.37 -0.71 1.14; Zn 66: 1.68 -0.17 -1.29; O 95: -1.77 -0.86 1.78; In 1: 0.08 2.59 0.72; O 144: -0.14 2.27 -1.57; O 114: -1.97 1.99 0.66; O 99: 2.06 1.99 0.92; O 103: -1.24 -0.53 -2.79; O 78: 1.72 -2.10 -1.57; O 94: 0.95 0.10 3.07; O 93: 0.17 -2.91 1.41; Zn 25: -3.09 0.32 0.95; Zn 62: -2.55 -1.25 -1.61; Zn 20: 0.07 -1.90 -2.71; Zn 59: -0.26 1.16 -3.20; Zn 28: -2.16 2.31 -1.31; O 148: 2.77 -1.26 1.65; Zn 64: -1.89 -2.80 1.29; Zn 22: 0.71 -3.54 -0.48; Zn 24: 2.81 0.63 2.31; O 137: 1.58 0.52 -3.30; O 98: 3.55 0.37 -1.02; O 141: -2.90 -2.70 -0.38", "about_this_form": ["In r²SCAN this form's highest filled level lies 0.3 to 0.7 eV under the conduction edge. ", "The film doesn't go back once this defect is undone, so its changes include a lasting rearrangement."], "O": "atom 137", "is": "the most changed O within 4 Å", "neighbours_(and_how_many_O_each_metal_has)": "Zn at 1.95 Å (4 O), Zn at 2.00 Å (4 O), Zn at 2.02 Å (4 O), Zn at 2.12 Å (3 O)", "from_the_defect_Å": 3.7, "in_the_perfect_film": "Zn at 1.94 Å (4 O), Zn at 1.99 Å (4 O), Zn at 2.00 Å (4 O), Zn at 2.22 Å (5 O)", "moved_from_there_Å": 0.37, "initial-state_shift_in_r²SCAN_eV": 0.23, "of_which_the_change_from_the_perfect_film_eV": 0.49, "absorption_in_the_perfect_film": {"cross-section_in_Mb_at_every_0.5_eV_from_528_eV": {"r²SCAN, whole hole": "0.00 0.00 0.00 0.00 0.01 0.02 0.06 0.14 0.28 0.45 0.66 0.90 1.07 1.03 0.95 0.92 0.91 0.89 0.85 0.73 0.65 0.65 0.64 0.55 0.43 0.36 0.37 0.41 0.40 0.38 0.40 0.45 0.44 0.39 0.36 0.33 0.30 0.30 0.30 0.31 0.34", "r²SCAN, half a hole": "0.00 0.00 0.00 0.01 0.03 0.06 0.12 0.21 0.32 0.45 0.61 0.83 1.00 1.02 1.00 1.04 1.13 1.14 0.99 0.87 0.87 0.90 0.86 0.72 0.54 0.47 0.51 0.51 0.47 0.47 0.55 0.57 0.51 0.46 0.41 0.36 0.35 0.33 0.34 0.37 0.37", "LAK, whole hole": "0.00 0.00 0.00 0.00 0.01 0.03 0.07 0.16 0.30 0.46 0.66 0.92 1.06 1.00 0.93 0.90 0.86 0.83 0.80 0.70 0.63 0.63 0.62 0.53 0.42 0.35 0.35 0.39 0.39 0.36 0.37 0.42 0.43 0.38 0.35 0.32 0.30 0.29 0.29 0.31 0.34"}, "peaks_in_eV_(and_Mb)": {"r²SCAN, whole hole": "534.1 (1.07), 541.7 (0.41), 543.7 (0.46)", "r²SCAN, half a hole": "536.3 (1.16), 538.5 (0.90), 541.2 (0.52), 543.3 (0.57)", "LAK, whole hole": "534.0 (1.06), 541.7 (0.40), 543.8 (0.44)"}, "edge_eV": {"r²SCAN, whole hole": 531.91, "r²SCAN, half a hole": 531.7, "LAK, whole hole": 531.85}, "mean_energy_eV": {"r²SCAN, whole hole": 538.32, "r²SCAN, half a hole": 538.51, "LAK, whole hole": 538.28}}, "absorption_with_the_defect": {"cross-section_in_Mb_at_every_0.5_eV_from_528_eV": {"r²SCAN, whole hole": "0.00 0.00 0.00 0.00 0.00 0.01 0.04 0.12 0.31 0.56 0.77 0.82 0.83 0.87 0.93 1.02 0.97 0.89 0.91 0.87 0.71 0.58 0.55 0.55 0.52 0.49 0.49 0.48 0.40 0.34 0.34 0.36 0.35 0.31 0.29 0.29 0.27 0.26 0.27 0.28 0.30", "r²SCAN, half a hole": "0.00 0.00 0.00 0.00 0.02 0.05 0.10 0.23 0.41 0.57 0.68 0.75 0.82 0.89 1.03 1.04 1.02 1.16 1.21 1.07 0.86 0.75 0.74 0.74 0.72 0.67 0.64 0.55 0.46 0.46 0.47 0.45 0.40 0.37 0.35 0.32 0.29 0.29 0.30 0.32 0.33", "LAK, whole hole": "0.00 0.00 0.00 0.00 0.00 0.02 0.05 0.14 0.35 0.59 0.77 0.81 0.82 0.85 0.91 1.00 0.92 0.83 0.85 0.82 0.68 0.55 0.53 0.54 0.50 0.48 0.48 0.46 0.39 0.32 0.32 0.34 0.34 0.30 0.29 0.28 0.27 0.25 0.26 0.27 0.29"}, "peaks_in_eV_(and_Mb)": {"r²SCAN, whole hole": "535.6 (1.02), 543.6 (0.36)", "r²SCAN, half a hole": "535.2 (1.05), 536.8 (1.22)", "LAK, whole hole": "535.5 (1.00), 543.7 (0.35)"}, "edge_eV": {"r²SCAN, whole hole": 531.87, "r²SCAN, half a hole": 531.55, "LAK, whole hole": 531.79}, "mean_energy_eV": {"r²SCAN, whole hole": 538.18, "r²SCAN, half a hole": 538.33, "LAK, whole hole": 538.12}}, "change_from_the_perfect_film_eV": {"edge": {"r²SCAN, whole hole": -0.04, "r²SCAN, half a hole": -0.15, "LAK, whole hole": -0.06}, "mean energy": {"r²SCAN, whole hole": -0.14, "r²SCAN, half a hole": -0.18, "LAK, whole hole": -0.16}}, "run_times": ["r²SCAN ground state, with core levels and field gradients, in VASP, 2 runs (152 to 153 atoms): 330 to 511 s each on 16 vCPUs (AMD EPYC, Intel Xeon).", "r²SCAN single point with a core hole, and its absorption at that density, in VASP, 2 runs (152 to 153 atoms): 1,288 to 1,506 s each on 16 vCPUs (AMD EPYC).", "r²SCAN single point with half a core hole, and its absorption at that density, in VASP, 2 runs (152 to 153 atoms): 912 to 1,633 s each on 16 vCPUs (AMD EPYC).", "LAK single point with a core hole, and its absorption at that density, in VASP, 2 runs (152 to 153 atoms): 1,205 to 1,776 s each on 16 vCPUs (AMD EPYC, Intel Xeon).", "LAK ground state, with core levels and field gradients, in VASP, 2 runs (152 to 153 atoms): 454 to 620 s each on 16 vCPUs (AMD EPYC, Intel Xeon)."]}